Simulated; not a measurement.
{"formula": "Ba2Au2HgH6", "space_group": "C2/m", "property": "refractive index and optical absorption", "method": {"name": "r²SCAN by independent particles, moved to HSE06's gap, without excitons, local fields, phonons or spin–orbit coupling", "program": "dft", "known_error": "In our tests on 54 crystals with direct gaps over 1.2 eV, it missed the refractive index measured below the gap by 3% on average, while Abbe numbers were about a quarter too high, and absorption near the edge was often only half the measured."}, "notes": ["If p, d or f levels of Au and Hg form a band edge, spin–orbit coupling mixes them, which can brighten a weak or forbidden transition, though not one that parity forbids, and can shrink the spread between polarisations.", "The onsets share the error of HSE06's gap. In our tests on 150 semiconductors to which it gave 1 to 4 eV, HSE06 missed the measured gap by 0.3 eV on average, and was up to about 1 eV too narrow in ionic ones.", "Coordinates of k are in the reciprocal axes of the conventional cell."], "caution": "Some of these results are doubtful; see the notes after them.", "structure": {"cell": {"a": 11.016, "b": 5.276, "c": 7.954, "beta": 121.71}, "sites": [["Ba", "4i", 0.2139, 0, 0.7425], ["Au", "4i", 0.4856, 0, 0.6746], ["Hg", "2a", 0, 0, 0], ["H", "4i", 0.3124, 0, 0.1397], ["H", "8j", 0.0483, 0.192, 0.3557]], "relaxed_in": "r²SCAN", "starting_structure": "a calculated one from the Alexandria database"}, "values": {"refractive_index_at_long_wavelengths": 2.77, "electronic_permittivity": 7.65, "refractive_index_at_589_nm": 3.53, "refractive_index_at_589_nm_by_polarisation": {"along b": 2.91, "nearly perpendicular to the ab plane": 3.07, "at 9° from a": 4.42}, "birefringence_at_long_wavelengths": 0.304, "birefringence_at_589_nm": 1.511, "abbe_number": null, "onset_of_direct_absorption_at_1_per_μm_eV": 1.48, "onset_above_band_gap_eV": 0.36, "onset_of_direct_absorption_at_10_per_μm_eV": 1.96, "direct_absorption_at_589_nm_per_μm": 14, "efficiency_of_an_ideal_solar_cell_0.5_μm_thick_by_direct_absorption_percent": 22.5}, "ground_state": {"method": "r²SCAN", "program": "dft", "energy_above_hull_meV_per_atom": 50, "magnetic_order": "none"}, "notes_on_the_results": {"notes": ["Every transition is moved up by 0.29 eV, which makes the least direct gap 1.46 eV, as in HSE06. The band gap in HSE06 is 1.13 eV, and without phonons nothing is absorbed between the two.", "The transition across r²SCAN's least direct gap, at the zone-boundary point k = (0.5, 0.5, 0), is weak: its Kane energy 2|p|²/m is 0.32 eV, as a mean over polarisations. The first transition at that point whose mean Kane energy is 1 eV or more lies 1.09 eV higher.", "Some polarisation reaches 1 per μm at 1.46 eV, and at 1.58 eV all of them do, a spread of 0.12 eV. The first polarisation lies nearly perpendicular to the ab plane and the last at 15° from a, 81° apart.", "Up to 8 eV, the mean ε₂, smoothed by 0.1 eV, has peaks of 6.5 at 2.2 eV and 9.1 at 2.8 eV.", "Light of 589 nm lies above the direct gap, so the index there is the real part of a complex one, which we haven't tested and which can change fast with the wavelength. The mean index rises by 0.0568 from 656 to 486 nm, for an Abbe number of 44.7, which doesn't count, since the crystal absorbs at or near those wavelengths.", "Sunlight (AM1.5G) offers 43.5 mA/cm² above the band gap of 1.13 eV, of which a film 500 nm thick on a mirror, with no reflection at its front, absorbs 29.6 by direct transitions. With only the radiative loss of a perfect absorber with that gap, a film's efficiency would be 22.5%. With so indirect a gap a real film also absorbs with a phonon's help, as silicon does, and could be far more efficient.", "Spin–orbit coupling, which is left out, narrows the least direct gap by 0.08 eV, and may move the onsets by as much.", "The remaining notes are on the crystal's structure and ground state.", "Without spin–orbit coupling, a narrow gap in r²SCAN of a compound of Sb, Te, Hg or Tl can be too wide as well as too narrow."]}, "run_times": {"this_property": ["HSE06 single point with band energies (11 atoms, 100 k-points, bands at 7 k-points): 28 s on 16 vCPUs (Intel Xeon).", "r²SCAN single point with independent-particle optics (11 atoms, 192 k-points, 96-point k-mesh for the optics, 92 bands, k·p interpolation between the k-points): 74 s on 4 vCPUs (Intel Xeon).", "r²SCAN single point with independent-particle optics (11 atoms, 192 k-points, 1 k-point for the optics, 26 empty bands): 34 s on 4 vCPUs (Intel Xeon).", "Together these used 15 vCPU-minutes."]}}